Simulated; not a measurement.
{"formula": "InWO4", "space_group": "Cmmm", "property": "lattice thermal conductivity", "of": {"temperature_K": 600}, "method": {"name": "the phonons' Boltzmann equation with three-phonon, four-phonon and isotope scattering but none by spins, and wave-like tunnelling between branches, on forces from r²SCAN+U", "program": "The DFT code, phono3py 4.13 and FourPhonon 1.3, with our own scripts for the force constants", "known_error": "In our test of r²SCAN near 300 K on 44 crystals that are bonded in three dimensions, it lay typically 13% above single crystals' measured values and 50% above polycrystals', and one in ten was off by a factor of 2. None of those was a metal or a magnet, or held hydrogen."}, "notes": ["The crystal is taken as perfectly ordered, and any mixing of its elements on one kind of site, as in a solid solution, would usually lower the conductivity, and greatly if their masses differ widely.", "The conductivity is a mean over directions, for the perfect lattice as it is at 0 K, whether or not that survives to this temperature.", "The force constants were fitted to the forces in 156 randomly displaced supercells, with Born charges found by perturbation theory with PBEsol+U, on the crystal as relaxed in that, with a U of 6.2 eV on W.", "The forces are those of the ferromagnetic state that was calculated, at 0 K. Heat that the spins carry is left out, and so is their scattering of phonons. That scattering would lower the lattice's part, above all where the spins are disordered. In our test at 300 K, MnF₂, MnO and MnTe, and NiO and Fe₂O₃ with a U, came out at 0.7 to 1.4 times their measured conductivities, but Cr₂O₃ at 3.4 times.", "The strongest bonds set the cubic forces' share, which says little of a loosely held atom.", "The carriers' medians are weighted by the heat that each mode carries, and that of the free path needn't be the product of the other two. These medians follow whichever modes still carry the heat, so more scattering can raise them.", "The carriers' speed along a direction is only its part that way, and the figures that name no direction are of the mean.", "Branches are counted from the lowest at each wavevector.", "The phonons' mesh has 2,142 wavevectors, and a listed mode's share of the heat is that of all its equivalent wavevectors together. The modes nearest Γ also stand for the longer waves that the mesh misses, so their shares, and those of the lowest frequencies, depend on the mesh.", "Tunnelling between branches is in the conductivity, and is left out of the shares of the heat and of the medians.", "The grains' walls are taken to scatter every phonon. The values by axis within one grain have the bulk crystal's tunnelling.", "The heat capacity and the diffusivity too are the vibrations' alone.", "Wavevectors q are in the reciprocal axes of the conventional cell.", "The values leave out spin–orbit coupling.", "The remaining notes are on the crystal's structure and ground state.", "The gap in r²SCAN+U may be too narrow, but a U on Mo or W can also open a gap in a crystal that is really a metal.", "The magnetic orders were compared without spin–orbit coupling, which is strong on W, and can change which is lowest.", "r²SCAN+U can choose the wrong magnetic order, or give one to a crystal that really has none.", "A U can give moments to a compound with one d electron that really has none, as it does the metal SrVO₃, and VO₂, whose ions really pair."], "caution": "The crystal's structure or ground state is in some doubt; see the notes after the results.", "values": {"conductivity_W_per_m_K": 12, "conductivity_by_axis_W_per_m_K": {"a": 10, "b": 7.9, "c": 18}, "isotopically_pure_conductivity_W_per_m_K": 12, "conductivity_in_100_nm_grains_W_per_m_K": 8.8, "conductivity_by_axis_within_one_100_nm_grain_W_per_m_K": {"a": 7.5, "b": 5.6, "c": 13}, "frequency_below_which_heat_is_carried_in_100_nm_grains_cm-1": {"50%": 112, "90%": 267}, "percent_of_heat_by_the_lowest_three_branches_in_100_nm_grains": 65, "lattice_thermal_diffusivity_mm2_per_s": 3.9, "isochoric_heat_capacity_MJ_per_m3_K": 3.15, "heat_carriers": {"median_free_path_nm": 21, "median_speed_km_per_s": 3.2, "median_lifetime_ps": 5.8, "percent_of_heat_capacity_that_carries_half_the_heat": 2.4}, "heat_carriers_along_the_best_direction": {"median_speed_km_per_s": 3.0, "median_lifetime_ps": 5.4, "percent_of_heat_capacity_that_carries_half_the_heat": 1.6}, "heat_carriers_along_the_worst_direction": {"median_speed_km_per_s": 2.4, "median_lifetime_ps": 7.1, "percent_of_heat_capacity_that_carries_half_the_heat": 0.78}, "frequency_below_which_heat_is_carried_cm-1": {"50%": 91, "90%": 238}, "percent_of_heat_by_frequency_cm-1": {"0 to 50": 24, "50 to 100": 32, "100 to 150": 21, "150 to 200": 9, "200 to 250": 6, "250 to 300": 3, "300 to 350": 2, "over 350": 4}, "percent_of_heat_by_branch": {"1": 25, "2": 25, "3": 24, "4": 8, "5": 4, "6": 3, "7 to 18": 11}, "modes_that_carry_the_most_heat": [{"branch": 1, "at": "q = (0, 0, 1/17)", "equivalent_wavevectors": 2, "frequency_cm-1": 18, "speed_km_per_s": 3.0, "lifetime_ps": 280, "percent_of_heat": 2.0}, {"branch": 2, "at": "q = (0, 1/7, 0)", "equivalent_wavevectors": 2, "frequency_cm-1": 20, "speed_km_per_s": 2.7, "lifetime_ps": 240, "percent_of_heat": 1.8}, {"branch": 1, "at": "q = (1/9, 0, 1/17)", "equivalent_wavevectors": 4, "frequency_cm-1": 21, "speed_km_per_s": 2.8, "lifetime_ps": 160, "percent_of_heat": 1.7}, {"branch": 3, "at": "q = (1/9, 1/7, 1/17)", "equivalent_wavevectors": 8, "frequency_cm-1": 66, "speed_km_per_s": 6.2, "lifetime_ps": 15, "percent_of_heat": 1.5}, {"branch": 2, "at": "q = (0, 0, 1/17)", "equivalent_wavevectors": 2, "frequency_cm-1": 24, "speed_km_per_s": 3.9, "lifetime_ps": 110, "percent_of_heat": 1.3}, {"branch": 3, "at": "q = (1/9, 0, 1/17)", "equivalent_wavevectors": 4, "frequency_cm-1": 59, "speed_km_per_s": 7.0, "lifetime_ps": 19, "percent_of_heat": 1.3}, {"branch": 1, "at": "q = (0, 1/7, 1/17)", "equivalent_wavevectors": 4, "frequency_cm-1": 28, "speed_km_per_s": 3.4, "lifetime_ps": 71, "percent_of_heat": 1.2}, {"branch": 3, "at": "q = (0, 0, 1/17)", "equivalent_wavevectors": 2, "frequency_cm-1": 44, "speed_km_per_s": 7.2, "lifetime_ps": 28, "percent_of_heat": 1.2}], "heat_capacity_weighted_anharmonic_linewidth_percent_of_frequency": 3.0, "cubic_forces_at_classical_thermal_displacements_percent_of_harmonic": 20, "four_phonon_percent_of_heat_carrying_phonons_scattering": 10, "tunnelling_percent_of_conductivity": 4}, "structure": {"cell": {"a": 6.641, "b": 6.765, "c": 3.235}, "sites": [["In", "2a", 0, 0, 0], ["W", "2c", 0.5, 0, 0.5], ["O", "4h", 0.2141, 0, 0.5], ["O", "4i", 0, 0.318, 0]], "relaxed_in": "r²SCAN+U (U = 3 eV on W)", "starting_structure": "a calculated one, made by putting other elements into a structure from the Materials Project or the Crystallography Open Database and relaxing it with the learned potential PET-OMat"}, "ground_state": {"method": "r²SCAN+U", "program": "dft", "energy_above_hull_meV_per_atom": 0, "magnetic_order": "ferromagnetic", "kind_of_order_is_decided_in_this_method": false}, "notes_on_the_results": {"notes": ["The conductivity would be 12% higher without four-phonon scattering, and 1% lower in the relaxation-time approximation.", "Our own correction for the longest sound waves, which phono3py's mesh samples poorly, gives 8% of the conductivity.", "Tunnelling isn't calculated again for the mean values without four-phonon scattering, with one isotope of each element and in grains, but is held at 0.43 W/(m K).", "By the fitted force constants, the lowest optical mode at Γ is 96 cm⁻¹, moving the atoms mostly along c, with 47% of its kinetic energy on In and 44% on W; and the lowest mode of the waves that double the cell, at the zone-boundary point q = (1, 0, 0), is 56 cm⁻¹, moving the atoms mostly along a, with 53% of its kinetic energy on W and 40% on In.", "A separate calculation of its harmonic spectrum, by frozen waves, found no imaginary mode at its own wavevectors.", "The remaining notes are on the crystal's structure and ground state.", "The magnetic order is undecided, since the lowest states are too close to rank with confidence.", "The gap depends on the order: in r²SCAN+U and on the same k-points, another state, with opposed spins and no net moment, has a gap that is 0.12 eV wider.", "A U works against bonds between atoms of Mo or W, and favours moments in their place: in our tests with r²SCAN, it removed the pairs of MoO₂'s measured structure, and took the real La₂Mo₂O₇ from 9 to 67 meV per atom above the hull. Here such atoms have moments and lie near enough to bond, so those moments, the structure and any gap may be false, and the crystal may seem more stable than it is."]}, "run_times": {"this_property": ["Drawing of randomly displaced supercells: 1 s on 4 vCPUs (Intel Xeon).", "r²SCAN+U single point, 156 runs (spin-polarised): from 13 s (18 atoms, 16 k-points) to 38 s (30 atoms, 12 k-points) on 4 vCPUs (AMD EPYC), summing to 65 min.", "r²SCAN+U single point, 4 runs (30 atoms, spin-polarised): from 15 s (16 k-points) to 16 s (3×3×3 k-mesh) on 16 vCPUs (AMD EPYC), summing to 62 s.", "PBEsol+U single point, 5 runs (6 atoms, spin-polarised): from 6 s (128 k-points) to 9 s (512 k-points) on 4 vCPUs (AMD EPYC), summing to 33 s.", "PBEsol+U search for the lowest filling of the orbitals, 2 runs (6 atoms, 45 k-points, spin-polarised, light settings): 3 to 10 s each on 4 vCPUs (AMD EPYC).", "PBEsol+U relaxation (6 atoms, 128 k-points, spin-polarised, 5 steps): 10 s on 4 vCPUs (AMD EPYC).", "PBEsol+U single point with band energies, 3 runs (6 atoms, 512 k-points, spin-polarised): from 11 s (bands at 61 k-points) to 13 s (bands at 67 k-points) on 4 vCPUs (AMD EPYC), summing to 37 s.", "PBEsol+U DFPT permittivity and Born charges with their ground state (6 atoms, 192 k-points, 768-point k-mesh for the field's response in a reduced basis, 1,600-point k-mesh for the sum of the electric susceptibility, spin-polarised): 2.8 min on 4 vCPUs (AMD EPYC).", "phono3py and FourPhonon, phonon Boltzmann transport with three-phonon scattering and randomly sampled four-phonon processes, after a fit of force constants to given forces (6 atoms, 2,142 three-phonon q-points): 3.5 min on 16 vCPUs (AMD EPYC).", "Together these used 5.8 vCPU-hours."]}}